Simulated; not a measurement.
{"formula": "YNbO4", "space_group": "P2/c", "property": "Seebeck coefficient against doping and temperature", "of": {"carriers": "holes"}, "method": {"name": "Boltzmann equation at a constant relaxation time, on r²SCAN's bands with spin–orbit coupling", "program": "The DFT code and BoltzTraP2 26.3.1", "known_error": "In our only tests with gaps over 1 eV in r²SCAN, on three oxides and TiCoSb, whose gaps reach 2.2 eV, it fell short of all 14 measured coefficients, typically by a third."}, "notes": ["BoltzTraP2 interpolated the bands from 228 k-points that symmetry leaves distinct, and misses further points near the edges by about 1 meV.", "Each mass is that of one parabolic band with as many holes and the same conductivity or Seebeck coefficient.", "The values without an axis are for grains of all orientations side by side. In so low a symmetry the axes are the conductivity's principal ones, which are found anew at each doping and temperature.", "While one sign of carrier conducts, the coefficient depends on how the relaxation time changes with energy, and not on its length. The second set of values has scattering in proportion to the density of states, which in doped crystals missed measurements by more, nearly always falling short, and sometimes had the wrong sign.", "Doping only moves the Fermi level in the static crystal's bands, which is crude at 10²¹ per cm³. Phonon drag and polarons are left out, and whether the crystal can be so doped or so heated isn't calculated.", "The remaining notes are on the crystal's structure and ground state.", "In a wide-gap oxide of Ti, V, Nb, Ta, Mo or W, the gap in r²SCAN is typically 0 to 15% below the measured edge of absorption, by our tests."], "values": {"net_doping_per_cm3": [1e+18, 1e+19, 1e+20, 1e+21], "seebeck_coefficient_microvolt_per_K": {"300 K": [595, 397, 209, 82], "600 K": [722, 524, 330, 172], "900 K": [808, 610, 414, 234]}, "seebeck_coefficient_with_scattering_by_density_of_states_microvolt_per_K": {"300 K": [529, 332, 148, 12], "600 K": [628, 430, 236, 68], "900 K": [700, 502, 305, 126]}, "seebeck_coefficient_by_axis_microvolt_per_K": {"best conducting": {"300 K": [591, 393, 205, 72], "600 K": [706, 508, 314, 153], "900 K": [786, 588, 392, 213]}, "second": {"300 K": [590, 393, 205, 101], "600 K": [747, 549, 356, 192], "900 K": [828, 630, 433, 249]}, "third": {"300 K": [609, 412, 226, 84], "600 K": [729, 531, 339, 188], "900 K": [826, 628, 432, 253]}}, "conductivity_over_relaxation_time_1e18_per_ohm_m_s": {"300 K": [0.013, 0.13, 1.2, 9.2], "600 K": [0.0096, 0.096, 0.94, 7.9], "900 K": [0.0075, 0.075, 0.74, 6.8]}, "conductivity_over_relaxation_time_by_axis_1e18_per_ohm_m_s": {"best conducting": {"300 K": [0.021, 0.21, 2.0, 14], "600 K": [0.015, 0.15, 1.4, 11], "900 K": [0.011, 0.11, 1.0, 9.2]}, "second": {"300 K": [0.009, 0.09, 0.85, 7.3], "600 K": [0.0072, 0.072, 0.71, 6.6], "900 K": [0.0063, 0.063, 0.62, 5.9]}, "third": {"300 K": [0.0081, 0.08, 0.8, 6.0], "600 K": [0.0067, 0.067, 0.66, 5.5], "900 K": [0.0056, 0.056, 0.56, 5.2]}}, "fermi_level_below_the_valence_band_top_eV": {"300 K": [-0.11, -0.05, 0.01, 0.13], "600 K": [-0.3, -0.18, -0.06, 0.09], "900 K": [-0.52, -0.34, -0.16, 0.04]}, "conductivity_mass_in_electron_masses": {"300 K": [2.2, 2.2, 2.3, 3.1], "600 K": [2.9, 2.9, 3.0, 3.6], "900 K": [3.7, 3.8, 3.8, 4.2]}, "seebeck_mass_in_electron_masses": {"300 K": [2.2, 2.2, 2.2, 2.9], "600 K": [2.9, 2.9, 3.0, 3.7], "900 K": [3.8, 3.8, 3.9, 4.3]}, "highest_power_factor_over_relaxation_time_1e10_W_per_m_K2_s": {"300 K": 6.2, "600 K": 23, "900 K": 37}, "doping_at_that_power_factor_per_cm3": {"300 K": 1e+21, "600 K": 1e+21, "900 K": 1e+21}, "seebeck_coefficient_at_that_power_factor_microvolt_per_K": {"300 K": 82, "600 K": 172, "900 K": 234}, "with_a_coefficient_of_at_least_100_microvolt_per_K": {"highest_power_factor_over_relaxation_time_1e10_W_per_m_K2_s": {"300 K": 6.2}, "doping_at_that_power_factor_per_cm3": {"300 K": 3e+20}, "seebeck_coefficient_at_that_power_factor_microvolt_per_K": {"300 K": 129}}, "gap_of_these_bands_eV": 3.88}, "structure": {"cell": {"a": 5.106, "b": 5.43, "c": 5.313, "beta": 95.66}, "sites": [["Y", "2e", 0, 0.2408, 0.25], ["Nb", "2f", 0.5, 0.7039, 0.25], ["O", "4g", 0.2533, 0.0792, 0.5948], ["O", "4g", 0.2639, 0.4401, 0.9802]], "relaxed_in": "r²SCAN", "starting_structure": "a calculated one from the Alexandria database"}, "ground_state": {"method": "r²SCAN", "program": "dft", "energy_above_hull_meV_per_atom": 0, "magnetic_order": "none"}, "notes_on_the_results": {"notes": ["The bands have a gap of 3.88 eV, against a gap of 3.88 eV without spin–orbit coupling.", "Within 0.3 eV of their top, the valence bands have maxima at Γ (one valley), at Γ (one valley, 0.21 eV lower) and at the zone-boundary point k = (0.5, 0, 0) (one valley, 0.30 eV lower). Here k is in the reciprocal axes of the conventional cell. Valleys with a barrier of under 15 meV between them count as one.", "The highest power factor is sought among the dopings of 10¹⁷ to 10²¹ per cm³ that give the coefficient the carriers' own sign, and leave the Fermi level within 0.5 eV of the gap. At 300, 600 and 900 K it is still rising at one of those limits. At 300 K its coefficient is under 100 μV/K in size, so the carriers' own conduction of heat would leave a poor thermoelectric."]}, "run_times": {"this_property": ["r²SCAN+SOC single point with band energies, 3 runs (12 atoms, 72 k-points): from 7 s (bands at 12 k-points) to 27 s (bands at 169 k-points) on 16 vCPUs (AMD EPYC), summing to 51 s.", "BoltzTraP2, band interpolation and Boltzmann transport (12 atoms, 11 bands, 228 irreducible k-points): 9 s on 4 vCPUs (AMD EPYC).", "BoltzTraP2, band interpolation and search for valleys (12 atoms, 11 bands, 228 irreducible k-points): 4 s on 4 vCPUs (AMD EPYC).", "Together these used 14 vCPU-minutes."]}}